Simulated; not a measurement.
{"formula": "Ag2Mn2InS6", "space_group": "C2/m", "property": "orbital make-up of the electronic states", "method": {"name": "r²SCAN, with Löwdin's projections of the states", "program": "our DFT code", "known_error": "In our tests on 61 crystals, our DFT code and VASP agreed within 0.05 eV on a centre and 1 point on a share nine times in ten, but another choice of orbitals often changes a share by 10 to 60% of itself, and typically moves a centre by 0.1 eV, or by 0.3 for an early metal's d and 0.7 for a metal's p."}, "notes": ["Our DFT code projects the states on free atoms' orbitals, made orthogonal by Löwdin's method, and our own script averages over energy, so counts and shares are approximate.", "A shell's centre is the mean energy of the middle 80% of its filled states, over all its element's atoms, and its marks are the means around their 10% and 90% points. Its count includes its share of the bonds, so a formally empty shell has one too.", "Energies are from the Fermi level, and states are counted down to −12 eV, or −17 for In 5s, In 5p and S 3p. A shell may have gaps between its marks, so its centre is a mean and needn't be a level. Weight in a distant band can pull a mark far out, and the centre too.", "Densities of states are of both spins, and are converged to about 5%, except beside narrow peaks and in dips. Those at the Fermi level are averaged over about 0.1 eV, so beside a steep edge they take in its tail.", "The rest of the states lies in shells that aren't named, such as most elements' outer s, or in no orbital, as between the atoms. Most metals' empty p shells aren't projected on, so their neighbours' counts and shares take in part of that weight.", "These states are calculated without spin–orbit coupling, which would split In 5p.", "The remaining notes are on the crystal's structure and ground state.", "Without a U, r²SCAN can turn an insulating sulfide or selenide with moments into a metal, as r²SCAN did GaV₄S₈ in our tests, though most such metals had no gap in HSE06 either.", "r²SCAN can give a metal moments that are too large, or that the real one lacks, and can choose the wrong order."], "values": {"filled_shells": {"Ag 4d": {"electrons_per_atom": 9.8, "centre_eV": -3.7, "lower_mark_eV": -5.0, "upper_mark_eV": -2.1}, "Mn 3d": {"electrons_per_atom": 5.2, "centre_eV": -3.61, "lower_mark_eV": -5.1, "upper_mark_eV": -1.8}, "In 5s": {"electrons_per_atom": 0.9, "centre_eV": -6.92, "lower_mark_eV": -13.9, "upper_mark_eV": -3.0}, "In 5p": {"electrons_per_atom": 1.6, "centre_eV": null, "lower_mark_eV": null, "upper_mark_eV": -2.1}, "S 3p": {"electrons_per_atom": 4.8, "centre_eV": -3.36, "lower_mark_eV": -5.7, "upper_mark_eV": -1.1}}, "states_at_the_fermi_level_per_eV_per_atom": 0.29, "mean_states_per_eV_per_atom_in_ranges_from_the_fermi_level": {"−1.5 to 0 eV": 0.45, "−0.3 to 0 eV": 0.26, "0 to 0.3 eV": 0.25, "0 to 1.5 eV": 0.3}, "shares_at_the_fermi_level_percent": {"S 3p": 59, "Mn 3d": 27, "Ag 4d": 4, "In 5p": 1, "the rest": 8}, "states_at_the_fermi_level_per_eV_per_atom_of_its_element": {"Ag 4d": 0.067, "Mn 3d": 0.43, "In 5s": 0.009, "In 5p": 0.039, "S 3p": 0.31}}, "structure": {"cell": {"a": 6.208, "b": 10.829, "c": 6.61, "beta": 107.16}, "sites": [["Ag", "4g", 0, 0.1584, 0], ["Mn", "4h", 0, 0.3335, 0.5], ["In", "2c", 0, 0, 0.5], ["S", "4i", 0.286, 0, 0.2816], ["S", "8j", 0.2394, 0.18, 0.7202]], "relaxed_in": "r²SCAN", "starting_structure": "a calculated one from the Alexandria database"}, "ground_state": {"method": "r²SCAN", "program": "our DFT code", "energy_above_hull_meV_per_atom": 54, "magnetic_order": "ferromagnetic"}, "notes_on_the_results": {"notes": ["Part of In 5p lies far down, among the s bands, which pull its lower mark down to −13.6 eV, and can pull its centre too, which comes out at −7.78 eV, so neither is given as a value.", "Within 1.5 eV of the Fermi level the density of states, per eV and atom and averaged over about 0.1 eV, is highest (0.84) at −1.30 eV. Within 1.5 eV of the Fermi level it is lowest (0.090) at −0.45 eV."]}, "run_times": {"this_property": ["Our DFT code, r²SCAN single point with density of states (11 atoms, 294 k-points, 1,859-point k-mesh for the density of states, spin-polarised): 81 s on 16 vCPUs (AMD EPYC)."]}}